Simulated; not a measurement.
{"property": "charge levels of a point defect", "host": "zinc-blende InP", "formula": "InP", "space_group": "F-43m", "defect": "an interstitial H", "symbol": "H_i", "method": "The defects' values and the gaps are calculated by DFT, and not measured. The main ones are the hybrid HSE06's, with r²SCAN's beside them where those were obtained. The program is the DFT code, a plane-wave PAW code, at 420 eV, with one mean-value k-point in each supercell. In every functional the cell is held at r²SCAN's lattice, and the host's sites and the distances between them are r²SCAN's. At each charge r²SCAN relaxed many starts in the small cell (sites, bonds made or broken, spins and random moves), and the best of those in the main cell. HSE06 then relaxed the best few at the charges that might be stable, with further starts where a carrier might settle on one atom. In the main cell the lowest states' energies add r²SCAN's change from that k-point to a 2×2×2 mesh. Charged cells have Kumagai and Oba's correction (Phys. Rev. B 89, 195205), by our own code, with the static permittivity. Band edges are the perfect crystal's in the same functional, a hybrid's from a coarse mesh plus r²SCAN's change to a fine one, and they aren't shifted to the measured gap. As a check of the size, r²SCAN's lowest structures were relaxed again in the large cell. There is no spin–orbit coupling, dispersion term or vibrational energy. Each run's spin is collinear and fixed. Open shells with no net spin were tried only on dangling bonds in a covalent crystal, or where some moments had turned over by themselves. Holes on separate anions were mostly tried only with parallel spins, so their net spin is undecided.", "known_error": "Against 60 measured levels of pairs, most of them in Si and none a deep one in an oxide, this method's HSE06 missed by 0.09 eV on average and by at most 0.42, so close levels or spins may be in the wrong order, and 14 of the 60 came out metastable or at or beyond a band's edge. Against 18 measured binding energies HSE06 missed by 0.21 eV on average and by at most 0.74, nearly always binding too strongly. Other functionals' values weren't checked against measurements. Levels in wide-gap oxides and nitrides are probably less sure, since they move with the share of exact exchange. The large cell moved about 95% of r²SCAN's levels and bindings by 0.09 eV or less, though it tends to move a layered host's further. Searching 61 defects again, with three times the random moves, found a lower state in HSE06 for 5 of them, by 0.2 to 0.5 eV, and at 7 of 183 stable charges.", "definitions": "Each charge has the lowest sites, shape and spin that were found for it, so a level may join states on unlike sites. Levels are thermodynamic. Stable charges, structures and unlabelled values are HSE06's. A level at or just beyond an edge is of a localised state, and may lie inside the real gap, above all where HSE06's is too narrow. Another functional's values are for the same charges, from its own valence band, and may lie outside its own gap. They're left out where no such state was obtained in it, or its lowest isn't counted. A state isn't counted if a carrier has over 30% of its weight spread on the far half of the atoms, so shallow, hydrogen-like levels are missing, and such a donor or acceptor shows as charged across the gap. Nor is one in which the host breaks down at an extreme charge, by joining its anions with more holes than the parts bring or by further atoms leaving their sites, though most that have a milder charge's shape do count, as do most pairs with v_O at +2. Such states weren't searched in full. A state's energy is its cell's less the perfect cell's, with its electrons exchanged at the valence band's top and no reservoir for its atoms. Its nearest atoms are in Å from its middle. An atom's moment is the spin in its share of the cell, which can be a neighbour's dangling bond's. A small v is a vacancy.", "notes_with_values_in_HSE06_unless_they_name_another_method": [], "band_gap_eV": {"HSE06": 1.35, "r2SCAN": 1.03}, "stable_charges_in_HSE06": [1, -1], "charge_transition_levels": [{"transition": "(+1/-1)", "above_valence_band_eV": {"HSE06": 1.33, "r2SCAN": 1.03, "r2SCAN_in_the_large_cell": 1.03}, "below_conduction_band_in_HSE06_eV": 0.03}], "levels_of_metastable_charges_between": [{"transition": "(0/-1)", "above_valence_band_eV": {"HSE06": 1.02, "r2SCAN": 0.75, "r2SCAN_in_the_large_cell": 0.75}, "below_conduction_band_in_HSE06_eV": 0.33}], "states": [{"method": "HSE06, with r²SCAN's change to the finer mesh in its energy", "charge": 1, "stable_for_fermi_levels_eV": [0.0, 1.33], "net_spin_μB": 0, "structure": "One H lies between the sites, with 1 P at 1.42 Å. Of the host's other atoms, these have drawn apart: P–In from 2.56 to 3.58 Å.", "energy_eV": {"HSE06": -15.79}, "of_which_Kumagai_Oba_correction_eV": 0.095, "nearest_atoms": ["H 0.00 0.00 0.00", "P -0.83 -0.81 0.81", "In 1.23 1.26 -1.26", "In 0.91 -2.16 2.16", "In -2.17 0.93 2.15", "In -2.17 -2.15 -0.94", "P 2.40 2.42 0.61", "P 2.40 -0.61 -2.42", "P -0.64 2.42 -2.43"], "next_state_found": {"method": "HSE06, with r²SCAN's change to the finer mesh in its energy", "higher_by_eV": {"HSE06": 0.29}, "net_spin_μB": 0, "structure": "One H lies between the sites, with 1 P at 1.42 Å."}}, {"method": "HSE06, with r²SCAN's change to the finer mesh in its energy", "charge": 0, "stable_for_fermi_levels_eV": null, "net_spin_μB": 1, "structure": "One H lies between the sites, with 1 P at 1.45 Å. Its largest moments, in μB, are 0.36 on In and 0.11 on H.", "energy_eV": {"HSE06": -14.16}, "of_which_Kumagai_Oba_correction_eV": 0}, {"method": "HSE06, with r²SCAN's change to the finer mesh in its energy", "charge": -1, "stable_for_fermi_levels_eV": [1.33, 1.35], "net_spin_μB": 0, "structure": "One H lies between the sites, with 1 In at 2.04 Å.", "energy_eV": {"HSE06": -13.138}, "of_which_Kumagai_Oba_correction_eV": 0.084, "nearest_atoms": ["H 0.00 0.00 0.00", "In -1.18 1.18 -1.18", "In 1.46 -1.45 -1.35", "In -1.35 -1.46 1.46", "In 1.46 1.36 1.47", "P 0.09 -0.08 -3.00", "P -3.00 -0.08 0.09", "P 0.09 3.01 0.09", "P 0.06 -3.06 0.06", "P 3.06 -0.05 0.06", "P 0.06 -0.06 3.07"], "next_state_found": {"method": "HSE06", "higher_by_eV": {"HSE06": 0.56}, "net_spin_μB": 0, "structure": "One H lies between the sites, with 1 P at 1.46 Å."}}], "search": {"charges_tried": [-3, -2, -1, 0, 1, 2, 3], "r2SCAN_relaxations_in_the_small_cell": 362, "r2SCAN_relaxations_in_the_main_cell": 27, "HSE06_relaxations": 10}, "host_crystal": {"lattice": "relaxed in r²SCAN", "primitive_cell_Å": ["2.9536 -2.9536 0.0000", "-2.9536 0.0000 -2.9536", "2.9536 2.9536 0.0000"], "atoms_Å": ["In 0.0000 0.0000 0.0000", "P 1.4768 -1.4768 -1.4768"], "static_permittivity_in_r2SCAN_xx_yy_zz": [12.7, 12.7, 12.7], "supercells": {"small": {"atoms": 64, "nearest_image_Å": 11.8}, "main": {"atoms": 216, "nearest_image_Å": 17.7, "matrix": [[-3, -6, -3], [-3, 0, 3], [-3, 0, -3]], "k_point": [0.23, -0.23, -0.25]}, "large": {"atoms": 512, "nearest_image_Å": 23.6}}}, "run_times": ["search of many r²SCAN relaxations, four at a time, in the small cell, 7 runs (65 atoms): 688 to 1,971 s each on 16 vCPUs (AMD EPYC).", "r²SCAN relaxation, in the main cell, 28 runs: 4 to 14 s each on one H100.", "HSE06 band edges, in the primitive cell (2 atoms): 10 s on 32 vCPUs (AMD EPYC).", "r²SCAN band edges, in the primitive cell, 2 runs (2 atoms): 5 to 24 s each on 32 vCPUs (AMD EPYC).", "HSE06 relaxation, in the main cell, 11 runs: 12 to 39 s each on one H100.", "r²SCAN single point, in the main cell on 2×2×2 k-points, 15 runs: 8 to 18 s each on one H100.", "r²SCAN single point, in the main cell, 7 runs: 4 to 7 s each on one H100.", "r²SCAN relaxation, in the large cell, 4 runs: 12 to 37 s each on one H100."]}